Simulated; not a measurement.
{"formula": "CuTiF6", "space_group": "I4/mmm", "property": "magnetic ground state among collinear orders", "method": {"name": "r²SCAN+U (U = 3 eV on Cu and 1.4 eV on Ti)", "program": "dft", "known_error": "It can choose the wrong order, or give one to a crystal that really has none, and on three antiferromagnets of divalent Cu in our tests, r²SCAN with a U made the strongest coupling 1.3 to 1.9 times the measured one. Its competing phases and elements may have used one too. Put on one zero, their energies agreed within 0.13 meV per atom in nine of ten, but about one magnetic run in fifty ended in another state."}, "notes": ["The moments are spins alone, and a site's is that within a sphere whose radius is about 0.4 of its atom's shortest bond.", "A label such as F1 counts that element's sites, in the structure's order.", "In our tests on five chlorides and bromides, the gap in r²SCAN with a U was up to 1.5 eV too narrow. We have tested no fluoride, whose gap may be several eV too narrow.", "With a U, an order of the d orbitals can distort a crystal far more than it really does."], "caution": "Some of these results are doubtful; see the notes after them.", "values": {"magnetic_order": "antiferromagnetic", "kind_of_order_is_decided_in_this_method": true, "net_moment_μB_per_formula_unit": 0.0, "site_moments_μB": {"Cu": [0.84, -0.84], "F1": [0.03, -0.03]}, "list_of_orders": [{"order": "the ground state's order (spins opposed in half of the Cu–Cu pairs at 5.45 Å and half at 5.54 Å)", "energy_meV_per_magnetic_atom": -1.7}, {"order": "spins opposed in all of the Cu–Cu pairs at 5.45 Å and none at 5.54 Å", "energy_meV_per_magnetic_atom": -0.1}, {"order": "spins opposed in half of the Cu–Cu pairs at 5.45 Å and all at 5.54 Å", "energy_meV_per_magnetic_atom": -0.1}, {"order": "parallel spins", "energy_meV_per_magnetic_atom": 0}]}, "structure": {"cell": {"a": 5.545, "c": 7.572}, "sites": [["Cu", "2a", 0, 0, 0], ["Ti", "2b", 0, 0, 0.5], ["F", "4e", 0, 0, 0.2495], ["F", "8h", 0.263, 0.263, 0]], "relaxed_in": "r²SCAN+U (U = 3 eV on Cu and 1.4 eV on Ti)", "starting_structure": "a calculated one from the Alexandria database"}, "ground_state": {"method": "r²SCAN+U", "program": "dft", "energy_above_hull_meV_per_atom": 13}, "notes_on_the_results": {"notes": ["By their coarse meshes of k-points, the list's energies can be several meV off.", "The crystal's relaxation began in space group Fm-3m with 8 atoms in the primitive cell, and didn't keep that symmetry.", "The crystal lies 13 meV per atom above another structure of this formula, one built by analogy in space group P-1.", "Spins are opposed in half of the Cu–Cu pairs at 5.45 Å and in half at 5.54 Å. The spins form alternating (1 0 −1) layers, 4.5 Å apart. In the usual cubic axes of the undistorted crystal, they are (111) layers.", "This is the lowest state found from five collinear starts. The list's distances and energies, per Cu, are from rougher runs with fewer k-points, on the structure relaxed from parallel spins. With the full k-points, and relaxed only where that promised a gain, this state lies 1.7 meV per Cu below parallel spins. Relaxing this order promised next to no gain, so its structure is the one to which the parallel start relaxed. The list leaves out the state without moments, which lies at +1168.", "The electrons with a U may settle in several states, and this is the lowest that a search found in this cell. The orbitals with a U have less symmetry than the starting structure, and the atoms were free to follow. A run that starts from free atoms' orbitals, with high parallel spins, ends instead in a metal. That lies 70 meV per atom above the lowest state that a search of the orbitals finds, with both on a starting guess that a learned potential had relaxed and DFT hadn't."]}}